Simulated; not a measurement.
{"formula": "ZrTi4Ru5", "space_group": "P4/mmm", "property": "Mössbauer parameters", "of": {"nucleus": "99Ru"}, "method": {"name": "r²SCAN", "program": "dft", "known_error": "In our tests its isomer shifts missed 11 measured ones by 0.06 mm/s on average, of a range of 1.9."}, "notes": ["The parameters are for atoms at rest. Velocities are for the γ ray of 89.4 keV. The coupling is eQVzz, for the excited level's tabulated quadrupole moment Q of +231 mb (Stone, IAEA, INDC(NDS)-0833, 2021). A site's number counts its element's sites in the structure's order.", "The isomer shift is against Ru metal, from the density at the nucleus by a straight line that is fitted to the measured shifts of 11 sites. Four of those are complex ions, which we calculated in salts of our own choice. We haven't compared this nucleus's calculated couplings with measured ones."], "structure": {"cell": {"a": 3.103, "c": 15.573}, "sites": [["Zr", "1a", 0, 0, 0], ["Ti", "2g", 0, 0, 0.2061], ["Ti", "2g", 0, 0, 0.4021], ["Ru", "1d", 0.5, 0.5, 0.5], ["Ru", "2h", 0.5, 0.5, 0.1097], ["Ru", "2h", 0.5, 0.5, 0.3045]], "relaxed_in": "r²SCAN", "starting_structure": "a calculated one from the Alexandria database"}, "values": {"sites": {"Ru1": {"isomer_shift_mm_per_s": 0.0, "quadrupole_coupling_mm_per_s": -0.12, "Vzz_1e21_V_per_m2": -1.58, "asymmetry": 0, "Vzz_axis": "along c"}, "Ru2": {"isomer_shift_mm_per_s": 0.03, "quadrupole_coupling_mm_per_s": 0.26, "Vzz_1e21_V_per_m2": 3.33, "asymmetry": 0, "Vzz_axis": "along c"}, "Ru3": {"isomer_shift_mm_per_s": 0.0, "quadrupole_coupling_mm_per_s": -0.1, "Vzz_1e21_V_per_m2": -1.23, "asymmetry": 0, "Vzz_axis": "along c"}}, "mean_isomer_shift_mm_per_s": 0.01}, "ground_state": {"method": "r²SCAN", "program": "dft", "energy_above_hull_meV_per_atom": 27, "magnetic_order": "none"}, "notes_on_the_results": {"notes": ["At Ru2, a coarser mesh of k-points changes the quadrupole coupling by 0.01 mm/s.", "At Ru3, a coarser mesh of k-points changes the quadrupole coupling by 0.01 mm/s.", "By Löwdin's projections, Ru1's d orbitals hold 7.42 electrons, and dxy + dx²−y² − (dxz + dyz)/2 − dz² is −0.01, with z along the axis of Vzz; Ru2's d orbitals hold 7.43 electrons, and dxy + dx²−y² − (dxz + dyz)/2 − dz² is 0.00, with z along the axis of Vzz; Ru3's d orbitals hold 7.43 electrons, and dxy + dx²−y² − (dxz + dyz)/2 − dz² is −0.01, with z along the axis of Vzz. These counts move charge from anions to cations, so they compare only between sites with like neighbours, and to about 0.03 electron. A positive imbalance makes Vzz more positive, but uneven p orbitals, which aren't counted, often outweigh it."]}, "run_times": {"this_property": ["r²SCAN single point with electric field gradients (10 atoms, 2,646 k-points): 20 s on 16 vCPUs (AMD EPYC).", "r²SCAN single point with electric field gradients (10 atoms, 1,200 k-points): 31 s on 4 vCPUs (AMD EPYC).", "r²SCAN single point (10 atoms, 576 k-points): 25 s on 4 vCPUs (AMD EPYC).", "Together these used 9.1 vCPU-minutes."]}}